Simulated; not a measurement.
{"formula": "C19H18N2", "space_group": "P-1", "property": "spin–orbit splittings at the band edges", "method": {"name": "r²SCAN with spin–orbit coupling", "program": "dft", "known_error": "In our tests on 11 semiconductors with no atom heavier than tellurium, r²SCAN's split-off energies were typically 5% under the measured ones (in Carrier and Wei, arXiv:cond-mat/0403409), while its gaps are usually too narrow, and its spin splittings have had only one test against measurement (Sakano et al., arXiv:1205.3005)."}, "notes": ["The bands, and so the gap, were made self-consistent with spin–orbit coupling, with no atom moved.", "The crystal has an inversion, which with time reversal keeps every level twofold, so no band's spins are split.", "Coordinates of k are in the reciprocal axes of the conventional cell.", "The remaining notes are on the crystal's structure and ground state.", "In a crystal of molecules, the gap in r²SCAN+rVV10 was typically 35 to 45% narrower than by G₀W₀ in our tests."], "structure": {"cell": {"a": 7.336, "b": 9.382, "c": 11.071, "alpha": 80.15, "beta": 75.38, "gamma": 76.55}, "sites": [["C", "2i", 0.0787, 0.163, 0.124], ["C", "2i", 0.0937, 0.7927, 0.9328], ["C", "2i", 0.1129, 0.6714, 0.024], ["C", "2i", 0.2286, 0.8699, 0.3731], ["C", "2i", 0.2293, 0.3091, 0.3614], ["C", "2i", 0.2394, 0.5986, 0.4327], ["C", "2i", 0.2434, 0.3292, 0.4893], ["C", "2i", 0.2489, 0.7323, 0.4641], ["C", "2i", 0.2419, 0.8738, 0.8939], ["C", "2i", 0.2524, 0.4691, 0.5186], ["C", "2i", 0.2507, 0.2127, 0.5827], ["C", "2i", 0.2699, 0.2326, 0.7021], ["C", "2i", 0.2756, 0.7383, 0.5852], ["C", "2i", 0.2764, 0.4774, 0.6411], ["C", "2i", 0.2758, 0.6285, 0.0742], ["C", "2i", 0.2731, 0.1107, 0.8037], ["C", "2i", 0.2893, 0.6145, 0.6712], ["C", "2i", 0.4043, 0.8315, 0.9462], ["C", "2i", 0.4222, 0.7087, 0.0356], ["H", "2i", -0.002, 0.6096, 0.0559], ["H", "2i", 0.0348, 0.1476, 0.2264], ["H", "2i", 0.0893, 0.9431, 0.402], ["H", "2i", 0.1049, 0.3841, 0.3331], ["H", "2i", 0.1664, 0.0573, 0.0962], ["H", "2i", 0.1673, 0.2469, 0.0958], ["H", "2i", 0.2202, 0.5938, 0.3397], ["H", "2i", 0.2161, 0.1966, 0.3586], ["H", "2i", 0.2379, 0.845, 0.2788], ["H", "2i", 0.2425, 0.1038, 0.5666], ["H", "2i", 0.2845, 0.8426, 0.6111], ["H", "2i", 0.2906, 0.5305, 0.1416], ["H", "2i", 0.3082, 0.6183, 0.7645], ["H", "2i", 0.3128, 0.1326, 0.8869], ["H", "2i", 0.3398, 0.9319, 0.3687], ["H", "2i", 0.3577, 0.3311, 0.2913], ["H", "2i", 0.451, 0.3256, 0.9248], ["H", "2i", 0.4811, 0.1066, 0.0879], ["N", "2i", 0.2276, 0.9895, 0.7968], ["N", "2i", 0.2864, 0.3596, 0.7309]], "relaxed_in": "r²SCAN+rVV10", "starting_structure": "a measured one from the Crystallography Open Database"}, "values": {"r²SCAN_gap_without_the_coupling_eV": 2.5, "r²SCAN_gap_with_the_coupling_eV": 2.51, "valence_top_at": "zone-boundary point k = (0.5, 0, 0)", "conduction_bottom_at": "near k = (0.25, −0.25, 0.08)", "valence_spin_splitting_meV": 0, "valence_spin_splitting_coefficient_α_eV_Å": 0, "conduction_spin_splitting_meV": 0, "conduction_spin_splitting_coefficient_α_eV_Å": 0}, "ground_state": {"method": "r²SCAN+rVV10", "program": "dft", "energy_above_hull_meV_per_atom": 150, "magnetic_order": "none"}, "notes_on_the_results": {"notes": ["Without the coupling, neither edge is a threefold level that lies clear of the other bands, so no split-off energy is given.", "The remaining notes are on the crystal's structure and ground state.", "Its volume ends 8% smaller than in the measured structure from which it began. The calculation leaves out thermal and zero-point expansion."]}, "run_times": {"this_property": ["r²SCAN single point, 2 runs (78 atoms): 6 s (18 k-points) and 42 s (60 k-points) on 16 vCPUs.", "r²SCAN single point with band energies, 2 runs (78 atoms, 18 k-points): 31 s (bands at 96 k-points) and 63 s (bands at 76 k-points) on 16 vCPUs (Intel Xeon).", "r²SCAN+SOC single point with band energies (78 atoms, 18 k-points, with a search for the band edges over many further k-points): 56 s on 16 vCPUs (Intel Xeon).", "Together these used 53 vCPU-minutes."]}}